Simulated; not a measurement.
{"material": "amorphous SiO₂/largely crystalline HfO₂ with an oxide layer of 75% Mg and 25% Sr", "family": "dipole layers between amorphous silica and largely crystalline hafnia", "design": {"dopant": "Sr", "codopant": "Mg", "share": 75}, "added_cations_1e14_per_cm2": {"Mg": 5.44, "Sr": 1.81}, "method": "Learned potentials made this structure. NEP89 quenched the two films, and PET-MAD relaxed them, and then, with every mass set to 25 u, melted the middle of the stack at 5000 K, held it at 3200 K for 4.5 ps, cooled it to 1400 K in 9 ps and then to 100 K, and relaxed it. r²SCAN at 500 eV (PAW, Γ point, dipole correction) then relaxed it for up to 12 steps, towards 0.12 eV/Å. Atoms tagged 0 stayed where the potentials put them, and those tagged 2 moved as one body. The undoped stacks' and crystalline oxides' values were calculated beforehand in the DFT code, with the same PAW files. A threshold shift is the vacuum step of a blank, which is the same stack with a layer of HfO₂, less this stack's.", "check_against_measurements": "This method missed its check: for six elements, differences between mean shifts were 0.32 V off, where 0.25 was allowed and predicting no change gives 0.44. That supports a large change's direction, and not its size. The other quantities are unchecked. Measured with Sr alone, in other stacks: the most negative of five caps of unknown dose (Kirsch et al., Applied Physics Letters, 2008), whose shifts were 0.25 to 0.6 V in size (Sivasubramani et al., VLSI Symposium 2007).", "limits": "There is no silicon channel, gate metal or fixed charge, and the layer was put at the interface by hand. The potentials have no explicit long-range electrostatics. PET-MAD's energies favour large dipoles more than r²SCAN's do, so it probably exaggerates differences between layers. The slab's free faces can set its gap. The melt's height is fixed by an assumed volume for each oxide, which the added thickness mostly repeats.", "note": "This is one small glass. Its step scatters from glass to glass by 0.6 to 1.2 V, depending on the layer, so only the mean of many is a prediction. A state's shares are as the DFT code divides it among the atoms, and another division would give other shares.", "zero_of_the_shifts": "The blank only adds HfO₂ to HfO₂, which should shift nothing, yet its vacuum step lies 0.26 ± 0.05 V from that of the stack with no layer, for an unknown cause. So the zero of these shifts is unsure by about that much, and those from the blank were mostly more negative than the measured ones.", "threshold_shift_of_all_cells_V": {"mean": -0.595, "standard_error": 0.08, "cells": 128, "mean_from_the_stack_with_no_layer": -0.33}, "r2SCAN": {"vacuum_step_hafnia_less_silica_eV": -0.043, "slab_gap_eV": 3.427, "highest_filled_state_shares": {"O": 0.94, "Si": 0.0, "Hf": 0.05, "Mg": 0.01, "Sr": 0.0}, "lowest_empty_state_shares": {"O": 0.58, "Si": 0.08, "Hf": 0.06, "Mg": 0.09, "Sr": 0.19}, "threshold_shift_V": -1.308, "largest_force_left_eV_per_angstrom": 0.101, "dopants": {"Mg": {"effective_coordination_number": 4.3, "oxygen_bond_angstrom": 2.035, "share_of_its_oxygens_on_Si": 0.48, "share_of_its_oxygens_on_Hf": 0.64}, "Sr": {"effective_coordination_number": 4.1, "oxygen_bond_angstrom": 2.449, "share_of_its_oxygens_on_Si": 0.33, "share_of_its_oxygens_on_Hf": 0.67}}, "Si_O_Si_bridges": 42, "oxygens_on_one_Si": 12, "O_O_bonds": 0}, "structure_from_the_learned_potentials": {"cell_angstrom": [10.5, 10.5, 28.0], "elements": "O O O O Si O O Si O Si O Si O O O O O Si Si O O Si Si Si O Si O O O Si O O O Si Si O O O Si O Si O O Si O Si O O Si O O O O O Si O O O O O O Si O Si Si O O O Si O O Si O O Hf O O O O O Hf O Hf Hf O O O Hf Hf O Hf Hf O O Hf Hf O O O O O O O O O Hf O O Hf Hf O O O O O O O Hf O O O Hf Hf Hf O Hf Hf O O O Hf O O O Hf O O O Hf O Hf O Hf O Mg Sr O Mg Mg Mg O Mg O O Sr O O Mg O O", "tags": "1110101011001110101010100111111101010000011100000000000110011100111100011122121222121121222221111111221212212122121121211121112222122112211121221111111111111111", "positions_angstrom": [[2.804, 6.323, 11.296], [7.888, 8.227, 9.708], [3.255, 1.651, 12.824], [5.884, 2.443, 5.449], [2.882, 0.923, 11.474], [0.564, 1.267, 5.364], [6.121, 1.446, 12.333], [8.22, 1.629, 8.249], [8.846, 5.933, 9.113], [3.894, 5.49, 10.472], [4.979, 0.571, 7.214], [3.121, 4.092, 7.631], [9.572, 2.486, 11.901], [0.533, 8.953, 9.802], [6.276, 8.15, 14.832], [8.508, 2.124, 5.209], [1.487, 6.481, 16.029], [9.2, 8.319, 5.826], [1.439, 7.958, 8.926], [8.0, 7.351, 5.22], [5.731, 0.88, 9.832], [5.835, 0.018, 8.467], [7.995, 8.602, 11.304], [1.862, 1.843, 8.726], [3.276, 1.653, 5.58], [4.429, 7.793, 8.971], [8.433, 2.165, 9.769], [3.359, 4.81, 9.09], [5.086, 6.358, 13.204], [4.861, 7.527, 14.351], [10.423, 4.036, 9.811], [0.932, 6.435, 9.171], [7.012, 6.582, 7.497], [10.211, 5.632, 9.91], [3.934, 6.487, 6.118], [2.964, 8.294, 9.527], [9.583, 1.3, 7.446], [5.411, 6.386, 5.424], [4.66, 1.943, 6.398], [0.157, 7.94, 5.177], [6.974, 6.236, 5.896], [1.439, 0.125, 11.681], [2.928, 1.665, 9.976], [9.956, 2.592, 10.36], [1.915, 0.639, 7.634], [9.534, 1.0, 5.842], [1.792, 3.168, 7.763], [2.84, 7.321, 5.259], [8.152, 7.243, 8.457], [7.395, 0.229, 8.061], [2.162, 9.77, 5.373], [4.149, 7.168, 7.56], [7.429, 4.682, 5.577], [3.195, 5.057, 6.344], [1.643, 8.293, 5.756], [6.673, 9.518, 11.548], [4.972, 6.678, 10.008], [9.048, 9.944, 5.575], [7.467, 2.858, 7.491], [10.125, 5.963, 11.472], [4.558, 4.453, 11.55], [5.673, 0.259, 11.342], [4.41, 3.12, 7.488], [1.981, 0.748, 5.989], [4.36, 4.894, 13.155], [0.498, 1.636, 9.61], [5.445, 9.007, 8.795], [4.091, 10.205, 11.388], [7.337, 3.072, 5.883], [9.196, 7.953, 7.429], [1.437, 8.235, 7.353], [0.484, 9.298, 11.399], [0.64, 2.992, 15.575], [0.369, 9.094, 18.931], [2.173, 0.551, 22.395], [0.42, 6.949, 22.82], [7.802, 4.07, 13.272], [2.176, 9.797, 20.811], [4.186, 0.526, 18.451], [5.674, 9.805, 20.808], [9.172, 0.552, 22.393], [5.673, 7.278, 21.008], [8.948, 9.738, 18.531], [5.673, 0.554, 22.392], [7.01, 0.151, 17.796], [0.085, 5.345, 13.925], [5.673, 2.028, 21.002], [6.868, 4.216, 15.428], [7.424, 8.391, 21.291], [7.424, 4.509, 22.765], [5.673, 5.804, 22.396], [0.424, 3.137, 21.293], [3.924, 4.508, 22.768], [0.669, 3.462, 19.063], [5.595, 9.564, 18.71], [7.525, 2.08, 17.372], [1.873, 1.196, 17.598], [4.142, 5.806, 18.552], [6.626, 5.579, 17.163], [4.179, 6.707, 15.576], [0.423, 4.507, 22.765], [9.174, 7.273, 20.999], [8.507, 3.568, 16.428], [7.426, 6.951, 22.818], [7.402, 8.589, 19.227], [7.424, 3.141, 21.291], [2.173, 7.27, 21.005], [5.159, 3.91, 14.157], [3.922, 8.389, 21.295], [7.176, 7.407, 16.444], [7.423, 9.759, 22.766], [0.422, 9.757, 22.762], [7.23, 3.134, 19.098], [2.173, 2.02, 21.004], [4.04, 1.298, 15.553], [2.246, 8.94, 16.955], [3.921, 6.95, 22.823], [5.668, 4.491, 18.657], [9.174, 2.023, 21.004], [8.983, 8.28, 17.048], [3.94, 3.312, 19.153], [2.216, 4.694, 18.776], [3.922, 3.14, 21.293], [3.41, 7.239, 17.34], [3.739, 8.576, 19.156], [2.267, 10.034, 18.646], [2.173, 5.8, 22.397], [5.672, 4.556, 20.81], [3.922, 1.7, 22.819], [3.924, 9.758, 22.768], [3.702, 2.144, 17.249], [7.422, 1.702, 22.817], [9.171, 9.801, 20.808], [9.345, 1.08, 17.7], [1.599, 4.707, 15.235], [9.174, 4.55, 20.807], [0.423, 1.698, 22.823], [1.668, 6.54, 18.459], [8.782, 5.795, 13.216], [3.859, 8.603, 13.683], [9.173, 5.803, 22.391], [5.456, 8.134, 17.344], [0.424, 8.386, 21.29], [2.175, 4.549, 20.812], [3.242, 8.238, 11.85], [2.499, 10.285, 14.725], [2.78, 4.941, 13.579], [5.132, 1.91, 14.061], [1.313, 6.159, 12.534], [0.303, 2.422, 17.453], [6.962, 2.1, 15.21], [0.478, 7.625, 17.317], [7.948, 7.342, 12.271], [9.37, 9.487, 11.652], [9.348, 2.326, 14.333], [7.9, 6.05, 15.015], [1.23, 8.219, 12.339], [7.539, 2.7, 11.822], [5.613, 3.201, 17.054], [2.69, 3.953, 16.889]]}, "structure_after_r2SCAN": {"cell_angstrom": [10.5, 10.5, 28.0], "elements": "O O O O Si O O Si O Si O Si O O O O O Si Si O O Si Si Si O Si O O O Si O O O Si Si O O O Si O Si O O Si O Si O O Si O O O O O Si O O O O O O Si O Si Si O O O Si O O Si O O Hf O O O O O Hf O Hf Hf O O O Hf Hf O Hf Hf O O Hf Hf O O O O O O O O O Hf O O Hf Hf O O O O O O O Hf O O O Hf Hf Hf O Hf Hf O O O Hf O O O Hf O O O Hf O Hf O Hf O Mg Sr O Mg Mg Mg O Mg O O Sr O O Mg O O", "tags": "1110101011001110101010100111111101010000011100000000000110011100111100011122121222121121222221111111221212212122121121211121112222122112211121221111111111111111", "positions_angstrom": [[2.746, 6.353, 11.246], [7.884, 8.241, 9.687], [3.208, 1.722, 12.791], [5.884, 2.443, 5.449], [2.868, 0.959, 11.457], [0.564, 1.267, 5.364], [6.092, 1.519, 12.293], [8.22, 1.629, 8.249], [8.833, 5.918, 9.084], [3.854, 5.519, 10.451], [4.979, 0.571, 7.214], [3.121, 4.092, 7.631], [9.557, 2.5, 11.885], [0.516, 8.995, 9.759], [6.217, 8.237, 14.72], [8.508, 2.124, 5.209], [1.403, 6.553, 15.895], [9.2, 8.319, 5.826], [1.428, 7.974, 8.925], [8.0, 7.351, 5.22], [5.711, 0.92, 9.799], [5.835, 0.018, 8.467], [7.98, 8.664, 11.273], [1.862, 1.843, 8.726], [3.276, 1.653, 5.58], [4.416, 7.807, 8.967], [8.435, 2.187, 9.754], [3.344, 4.83, 9.068], [4.978, 6.455, 13.1], [4.79, 7.61, 14.277], [10.434, 4.05, 9.807], [0.911, 6.455, 9.148], [7.012, 6.582, 7.497], [10.2, 5.643, 9.889], [3.934, 6.487, 6.118], [2.954, 8.323, 9.514], [9.583, 1.3, 7.446], [5.411, 6.386, 5.424], [4.66, 1.943, 6.398], [0.157, 7.94, 5.177], [6.974, 6.236, 5.896], [1.431, 0.153, 11.648], [2.93, 1.689, 9.958], [9.958, 2.607, 10.353], [1.915, 0.639, 7.634], [9.534, 1.0, 5.842], [1.792, 3.168, 7.763], [2.84, 7.321, 5.259], [8.152, 7.243, 8.457], [7.395, 0.229, 8.061], [2.162, 9.77, 5.373], [4.149, 7.168, 7.56], [7.429, 4.682, 5.577], [3.195, 5.057, 6.344], [1.643, 8.293, 5.756], [6.668, 9.59, 11.5], [4.951, 6.694, 10.0], [9.048, 9.944, 5.575], [7.467, 2.858, 7.491], [10.078, 6.014, 11.432], [4.511, 4.479, 11.518], [5.654, 0.32, 11.318], [4.41, 3.12, 7.488], [1.981, 0.748, 5.989], [4.302, 4.963, 13.104], [0.491, 1.645, 9.597], [5.441, 9.011, 8.788], [4.081, 10.257, 11.372], [7.337, 3.072, 5.883], [9.196, 7.953, 7.429], [1.437, 8.235, 7.353], [0.457, 9.343, 11.354], [0.581, 3.017, 15.474], [0.275, 9.191, 18.814], [2.074, 0.671, 22.279], [0.321, 7.07, 22.703], [7.749, 4.134, 13.184], [2.077, 9.918, 20.695], [4.094, 0.63, 18.375], [5.574, 9.925, 20.692], [9.073, 0.672, 22.277], [5.574, 7.398, 20.892], [8.859, 9.833, 18.421], [5.574, 0.675, 22.276], [6.922, 0.258, 17.702], [0.01, 5.376, 13.865], [5.574, 2.148, 20.886], [6.806, 4.332, 15.387], [7.325, 8.512, 21.175], [7.324, 4.629, 22.648], [5.573, 5.924, 22.28], [0.325, 3.257, 21.177], [3.825, 4.629, 22.652], [0.58, 3.564, 18.948], [5.503, 9.667, 18.599], [7.443, 2.173, 17.293], [1.794, 1.283, 17.489], [4.051, 5.912, 18.441], [6.557, 5.708, 17.092], [4.143, 6.753, 15.493], [0.324, 4.627, 22.648], [9.074, 7.393, 20.882], [8.436, 3.677, 16.354], [7.327, 7.072, 22.702], [7.309, 8.676, 19.093], [7.325, 3.262, 21.174], [2.074, 7.39, 20.889], [5.115, 3.999, 14.105], [3.823, 8.51, 21.179], [7.095, 7.523, 16.358], [7.324, 9.88, 22.65], [0.322, 9.877, 22.646], [7.135, 3.247, 18.994], [2.074, 2.14, 20.888], [3.989, 1.387, 15.498], [2.158, 9.038, 16.84], [3.822, 7.07, 22.707], [5.579, 4.61, 18.562], [9.075, 2.143, 20.888], [8.908, 8.414, 16.906], [3.852, 3.426, 19.042], [2.119, 4.802, 18.676], [3.823, 3.261, 21.177], [3.331, 7.336, 17.238], [3.649, 8.674, 19.032], [2.176, 10.125, 18.541], [2.073, 5.921, 22.281], [5.573, 4.676, 20.694], [3.823, 1.82, 22.703], [3.825, 9.879, 22.652], [3.623, 2.239, 17.186], [7.323, 1.822, 22.701], [9.071, 9.921, 20.692], [9.262, 1.17, 17.578], [1.527, 4.756, 15.157], [9.075, 4.67, 20.691], [0.324, 1.819, 22.706], [1.584, 6.648, 18.337], [8.724, 5.846, 13.177], [3.769, 8.693, 13.653], [9.074, 5.923, 22.275], [5.361, 8.263, 17.207], [0.325, 8.507, 21.174], [2.076, 4.669, 20.696], [3.191, 8.269, 11.836], [2.405, 10.428, 14.693], [2.72, 4.976, 13.515], [5.113, 1.992, 14.038], [1.254, 6.204, 12.501], [0.227, 2.498, 17.364], [6.897, 2.182, 15.158], [0.4, 7.721, 17.176], [7.926, 7.418, 12.245], [9.35, 9.56, 11.594], [9.257, 2.35, 14.308], [7.833, 6.147, 14.946], [1.178, 8.246, 12.282], [7.513, 2.762, 11.774], [5.531, 3.327, 16.959], [2.598, 4.039, 16.801]]}, "run_times": ["melt and quench of 2 cells with the learned potential PET-MAD, 64 runs (160 atoms): 2,382 to 5,599 s each on 4 vCPUs (AMD EPYC, Intel Xeon).", "r²SCAN relaxation, 128 runs (160 atoms): 110 to 929 s each on 16 vCPUs (AMD EPYC, Intel Xeon).", "HSE06 single point, 4 runs (160 atoms): 426 to 671 s each on 16 vCPUs (AMD EPYC)."]}